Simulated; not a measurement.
{"formula": "CdNi4O8", "space_group": "R-3m", "property": "band gap", "method": {"name": "HSE06, without phonons or spin–orbit coupling", "program": "dft", "known_error": "In our tests on 44 magnetic insulators of 3d metals, HSE06 missed the measured gap, mostly an edge of absorption, by 0.7 eV on average, and was usually too wide."}, "notes": ["Whether the gap is direct is judged in the zone of the magnetic cell, which is twice as large as the crystal's primitive cell and folds its bands.", "HSE06 can hold up moments and open a false gap in a compound that is really a metal, as many with one d electron or a mixed valence are.", "The remaining notes are on the crystal's structure and ground state.", "r²SCAN+U can choose the wrong magnetic order, or give one to a crystal that really has none."], "structure": {"cell": {"a": 5.66, "c": 16.42}, "sites": [["Cd", "3a", 0, 0, 0], ["Ni", "3b", 0, 0, 0.5], ["Ni", "9d", 0.5, 0, 0.5], ["O", "6c", 0, 0, 0.2244], ["O", "18h", 0.1552, 0.8448, 0.1061]], "relaxed_in": "r²SCAN+U (U = 2.4 eV on Ni)", "starting_structure": "a calculated one, made by putting other elements into a structure from the Materials Project or the Crystallography Open Database and relaxing it with the learned potential PET-OMat"}, "values": {"band_gap_eV": 1.39, "gap_type": "direct", "least_direct_gap_eV": 1.39, "sizes_of_the_largest_moments_within_atomic_spheres_μB": {"Ni": 1.7}}, "ground_state": {"method": "r²SCAN+U", "program": "dft", "energy_above_hull_meV_per_atom": 53, "band_gap_eV": 0.26, "magnetic_order": "antiferromagnetic"}, "run_times": {"this_property": ["HSE06 single point with band energies, 2 runs (26 atoms, 24 k-points, spin-polarised): 2.0 min (bands at 5 k-points) and 2.5 min (bands at 4 k-points) on 16 vCPUs (Intel Xeon)."]}}